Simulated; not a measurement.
{"formula": "CdIn4As4Se", "space_group": "R3m", "property": "point defect", "of": {"defect": "Li on Cd's site"}, "method": {"name": "r²SCAN+rVV10 supercell at one k-point, searched from several starting structures in PBEsol, corrected for its size, and set against HSE06's band edges", "program": "VASP 6.6.1, with our DFT code for the band edges and the permittivity, and pydefect 0.10.1 for the correction", "known_error": "Twenty-four acceptors' levels were 0.26 eV from measured ones on average, and mostly too deep; formation energies were 0.5 eV off for Schottky and Frenkel pairs, nearly all in halides, and a like calculation of neutral oxygen vacancies was 0.8 eV off."}, "notes": ["Charges from +1 to −1 were calculated, in a supercell of 70 atoms whose images lie 11.4 Å apart. There, at one mean-value k-point, away from Γ, VASP relaxed eight defect structures with PBEsol, and then, with r²SCAN+rVV10, the best at each charge that the defect held. A relaxation stops, often at its first step in the second functional, once it is predicted to gain under 4 meV more in the first or 8 meV in the second, and that gain is counted. One that runs out of steps may have up to 50 meV left. The size correction (after Kumagai and Oba) uses a static permittivity of 12.9 to 13.0 by axis, from our DFT code's perturbation theory with r²SCAN. That functional gives this crystal a direct gap of only 0.16 eV, so the permittivity is a rough one, from a coarse k-mesh that avoids the points of high symmetry.", "Only the nearest neighbours are listed, so longer bonds may be left out."], "caution": "Some of these results are doubtful; see the notes after them.", "values": {"host_band_gap_eV": 0.43, "stable_charges": [0, -1], "transition_levels": [{"charges": "0/-1", "above_valence_band_eV": 0.04, "below_conduction_band_eV": 0.39, "kind": "shallow acceptor"}], "formation_energy_with_fermi_level_at_valence_band_top_eV": {"0": 0.81, "-1": 0.86}, "formation_energy_with_fermi_level_in_mid_gap_eV": 0.64, "growth_for_these_energies": {"favours_the_defect": "most", "chemical_potentials_from_elements_at_0_K_eV": {"Li": -1.71, "Cd": -0.61}, "in_equilibrium_with": ["the phases into which the crystal would decompose, in its place", "elemental As", "solid InAs from the Materials Project", "solid CdSe from the Materials Project", "solid Li₂Se from the Materials Project", "solid LiInSe₂ from the Materials Project"]}}, "structure": {"cell": {"a": 4.299, "c": 52.852}, "sites": [["Cd", "3a", 0, 0, 0], ["In", "3a", 0, 0, 0.1983], ["In", "3a", 0, 0, 0.3986], ["In", "3a", 0, 0, 0.5978], ["In", "3a", 0, 0, 0.7984], ["As", "3a", 0, 0, 0.049], ["As", "3a", 0, 0, 0.2484], ["As", "3a", 0, 0, 0.4488], ["As", "3a", 0, 0, 0.8486], ["Se", "3a", 0, 0, 0.6474]], "relaxed_in": "r²SCAN+rVV10", "starting_structure": "a calculated one, made by putting other elements into a structure from the Materials Project or the Crystallography Open Database and relaxing it with the learned potential PET-OMat"}, "ground_state": {"method": "r²SCAN+rVV10", "program": "our DFT code", "energy_above_hull_meV_per_atom": 8, "magnetic_order": "none"}, "notes_on_the_results": {"notes": ["Aligned by the mean electrostatic potential, HSE06's valence-band top lies 0.14 eV below r²SCAN+rVV10's, and its conduction-band bottom 0.16 eV above r²SCAN+rVV10's, whose gap is 0.13 eV with the supercell's settings. Unless it is said below, a deep level stays put while those edges move, so its depth changes by that edge's shift.", "The level (0/−1) is shallow: no deeper state of its hole was found by a search that began in PBEsol, and a hydrogen-like model with a calculated band mass of 0.5 free-electron masses binds it by roughly 0.041 eV.", "At a charge of −1, it has 1 As at 2.54 Å and 3 Se at 2.54 Å, where Cd had 1 As at 2.59 Å and 3 Se at 2.68 Å.", "These energies put the crystal 8 meV per atom above its competing phases of other formulas, which is within the functional's error, so it is taken as level with them, which narrows the chemical potentials' range or fixes them.", "With the Fermi level at the valence-band top, the formation energy is 1.18 eV at a charge of +1. By these runs that charge is never stable, and in a larger cell the defect may not keep it.", "The remaining notes are on the crystal's structure and ground state.", "In r²SCAN+rVV10, a gap as narrow as this crystal's is often half the real one, or less."]}, "run_times": {"this_property": ["Our DFT code, r²SCAN single point, 2 runs (10 atoms): 9 s (49 k-points) and 22 s (169 k-points) on 4 vCPUs (AMD EPYC).", "Our DFT code, r²SCAN single point with band energies, 3 runs (10 atoms, 100 k-points): from 14 s (bands at 8 k-points) to 24 s (bands at 55 k-points) on 4 vCPUs (AMD EPYC), summing to 55 s.", "Our DFT code, HSE06 single point (10 atoms, 64 k-points): 96 s on 16 vCPUs (Intel Xeon).", "Our DFT code, HSE06 single point with band energies (10 atoms, 64 k-points, bands at 3 k-points): 1.9 min on 16 vCPUs (Intel Xeon 6975P-C).", "Our DFT code, r²SCAN single point with band energies (10 atoms, 100 k-points, bands at 4 k-points): 31 s on 4 vCPUs (Intel Xeon Platinum 8124M).", "Our DFT code, r²SCAN DFPT permittivity and Born charges with their ground state (10 atoms, 25 k-points): 6.9 min on 4 vCPUs (AMD EPYC).", "Our DFT code, r²SCAN DFPT Γ-point phonons with their ground state (10 atoms, 25 k-points): 43 min on 4 vCPUs (Intel Xeon Platinum 8488C).", "pydefect, finite-size charge corrections, 9 runs: 2 to 3 s each on 4 vCPUs, summing to 20 s.", "Its runs, timed or not, include those on the perfect crystal, and any on an element, but not those behind its hull of competing phases."]}}